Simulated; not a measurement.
{"formula": "TlFe(AsO4)2", "space_group": "I-4m2", "property": "relaxed structure and formation energy", "method": {"name": "r²SCAN+U (U = 2.5 eV on Fe)", "program": "our DFT code", "known_error": "On oxides and halides with a U in our tests, it missed measured formation enthalpies by 0.03 eV per atom and volumes by 1% on average. Its competing phases and elements may have used any of our builds. Put on one zero, their energies agreed within 0.13 meV per atom in nine of ten, but about one magnetic run in fifty ended in another state."}, "notes": ["A learned potential took the relaxation's first steps, and DFT finished it. No distortion of lower symmetry was looked for, except any that an order of spins or orbitals brings, so the crystal may be unstable against one.", "The values with spin–orbit coupling rest on a further run, with no atom moved and the spins started along c. All the others leave it out. In our tests on six compounds, our DFT code and VASP differed by 0.01 eV per atom on average in the coupling's effect on the formation energy.", "The hull is built from a list of measured and predicted phases of these elements, in the same method. Most of those were relaxed by a learned potential and then loosely by DFT, which in a few left the potential's cell as it was.", "The energies of the metals with a U, and of O₂, F₂ and Cl₂, each have a shift that is fitted to measured formation enthalpies.", "A label such as As1 counts that element's sites, in the structure's order.", "The formation energy is relative to hcp Tl, Fe's fitted energy, black As (not its usual form) and O₂'s fitted energy.", "Our list of phases has no other structure of this formula, so none was compared.", "Its gap is called direct or indirect in the zone of the magnetic cell, which is twice as large as the crystal's primitive cell and folds its bands.", "In our tests on oxides, the gap in r²SCAN with a U missed measured ones by 0.5 eV on average, and was about as often too wide as too narrow.", "r²SCAN+U can choose the wrong magnetic order, or give one to a crystal that really has none."], "values": {"formation_energy_eV_per_atom": -1.29, "energy_above_hull_meV_per_atom": 91, "band_gap_eV": 2.41, "gap_is_direct": true, "least_direct_gap_eV": 2.41, "density_g_per_cm3": 6.25, "volume_Å3_per_atom": 11.92, "magnetic_order": "antiferromagnetic", "kind_of_order_is_decided_in_this_method": true, "net_moment_μB_per_formula_unit": 0.0, "formation_energy_with_spin_orbit_eV_per_atom": -1.279, "band_gap_with_spin_orbit_eV": 2.41, "dimensions_of_bonding": 3, "is_polar": false, "nearest_neighbours_Å": {"As–O": 1.69, "Fe–O": 2.15, "Tl–O": 2.22}, "neighbours": {"Tl": "8 O (4 at 2.22 and 4 at 2.39 Å)", "Fe": "8 O (4 at 2.15 and 4 at 2.26 Å) [distorted FeO₈ triangular dodecahedron]", "As1": "4 O at 1.70 Å [AsO₄ tetrahedron, angles 101 to 114°]", "As2": "4 O at 1.69 Å [AsO₄ tetrahedron, angles 92 to 119°]", "O1": "1 As at 1.70 Å, 1 Fe at 2.15 Å and 1 Tl at 2.39 Å", "O2": "1 As at 1.69 Å, 1 Tl at 2.22 Å and 1 Fe at 2.26 Å"}, "shortest_distances_of_other_pairs_Å": {"Tl–Fe": 3.74}, "lowest_mixture_of_other_formulas": [{"formula": "FeAsO4", "space_group": "Pbcn", "share_of_atoms": 0.5, "formation_energy_eV_per_atom": -1.542, "structure_is_from": "our own calculations"}, {"formula": "TlAsO4", "space_group": "Cmcm", "share_of_atoms": 0.5, "formation_energy_eV_per_atom": -1.22, "structure_is_by_analogy": true}], "energy_above_that_mixture_meV_per_atom": 91}, "structure": {"cell": {"a": 6.809, "c": 6.17}, "sites": [["Tl", "2a", 0, 0, 0], ["Fe", "2c", 0, 0.5, 0.25], ["As", "2b", 0, 0, 0.5], ["As", "2d", 0, 0.5, 0.75], ["O", "8i", 0.1918, 0, 0.6757], ["O", "8i", 0.3222, 0, 0.0596]], "relaxed_in": "r²SCAN+U (U = 2.5 eV on Fe)", "before_relaxation": {"source": "a calculated one from the Alexandria database", "space_group": "I-4m2", "cell": {"a": 6.951, "c": 6.229}, "sites": [["Tl", "2a", 0, 0, 0], ["Fe", "2c", 0, 0.5, 0.25], ["As", "2b", 0, 0, 0.5], ["As", "2d", 0, 0.5, 0.75], ["O", "8i", 0.1909, 0, 0.6783], ["O", "8i", 0.3237, 0, 0.0556]]}}, "notes_on_the_results": {"notes": ["Through its 8 O, Tl shares edges with 4 Fe and 2 As, and corners with 4 As. Through its 8 O, Fe shares edges with 4 Tl and 2 As, and corners with 4 As. Through its 4 O, As1 shares edges with 2 Tl, and corners with 4 Fe. Through its 4 O, As2 shares edges with 2 Fe, and corners with 4 Tl.", "The FeAsO₄ in the mixture lies 3 meV per atom below a measured form, which is in space group P2_1/c (COD 1544550).", "Occupations of the d shells' natural orbitals, out of 1 for each spin, with U = 2.5 eV on Fe: Fe, majority 0.99 × 5 and minority 0.16 × 3, 0.14, 0.08."]}, "run_times": {"relaxation_and_ground_state": ["The learned potential PET-OMat, first guess at the structure, which DFT may not use (12 atoms): 7 s on 4 vCPUs (AMD EPYC).", "Our DFT code, r²SCAN+U single point, 8 runs (spin-polarised): from 6 s (12 atoms, 4×4×4 k-mesh) to 35 s (12 atoms, 256 k-points) on 4 vCPUs, summing to 2.0 min.", "Our DFT code, r²SCAN+U single point (24 atoms, 128 k-points, spin-polarised): 25 s on 16 vCPUs (Intel Xeon).", "Our DFT code, r²SCAN+U relaxation (12 atoms, 4×4×4 k-mesh, spin-polarised, 7 steps): 13 s on 4 vCPUs (AMD EPYC).", "Our DFT code, r²SCAN+U single point (12 atoms, 4×4×4 k-mesh, light settings): 14 s on 4 vCPUs (Intel Xeon).", "Our DFT code, r²SCAN+U single point with band energies, 2 runs (24 atoms, 128 k-points, spin-polarised): 36 s (bands at 8 k-points) and 44 s (bands at 56 k-points) on 16 vCPUs (Intel Xeon).", "Our DFT code, r²SCAN+U single point with band energies (24 atoms, 24 k-points, bands at 10 k-points, spin-polarised): 23 s on 4 vCPUs (Intel Xeon).", "Our DFT code, r²SCAN+U+SOC single point with band energies (24 atoms, 24 k-points, bands at 10 k-points): 22 s on 16 vCPUs (Intel Xeon).", "Together these used 46 vCPU-minutes."]}}